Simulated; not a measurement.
{"molecule": "LaH(NMe2)2", "what": "How bis(dimethylamido)hydridolanthanum ionises, takes up an electron and breaks into ions, in the gas", "formula": "C4H13LaN2", "ligands": {"NMe2": "dimethylamido"}, "about": "Each species is calculated as one molecule in vacuum, in its lowest form found. Molecules are chosen to fill series, and some have never been made.", "series": ["The ions of MH(NMe2)2, in the gas", "The ions of La(NMe2)2X, in the gas", "The ions of LaHX2, in the gas", "The ions of LaH₃₋ₙ(NMe2)ₙ, in the gas", "Ions by the loss of H from MH(NMe2)2, in the gas", "Ions by the loss of X from La(NMe2)2X, in the gas", "Ions by the loss of H from LaHX2, in the gas", "Ions by the loss of NMe2 from MH(NMe2)2, in the gas", "Ions by the loss of NMe2 from La(NMe2)2X, in the gas", "Ions by the loss of X from LaHX2, in the gas"], "method": {"program": "PySCF 2.15.1, with density fitting. Our own code converges most of its orbitals, by direct minimisation, moves the atoms, and does some of its sums in a faster order.", "structures": "Relaxed in ωB97X-D3(BJ) and def2-TZVP (def2-SVP on C and H past 12 atoms), with core potentials beyond Kr, and with diffuse s and p functions for an anion. Differences of its forces gave the harmonic vibrations. Hirshfeld's charges and spins rest on spherical, spin-restricted Hartree–Fock atoms in their ground configurations, with fractional fillings.", "search": "A neutral's shapes, conformers and spins were searched with the learned potential OrbMol-v2, and then with DFT. Each ion was relaxed in its likely spins, first in def2-SVP, from the neutral's structure, from forms that the potential proposed and, with up to 8 atoms, from stretched and bent ones. NMe2⁺ also started with a hydrogen moved on to the radical's N, O or S. An ion is given in the lowest form that any start reached, even if its bonds changed. Other isomers weren't searched for, and may lie lower.", "energies": "Differences of single points on those structures, with all electrons and scalar relativity (X2C), in x2c-TZVPPall with diffuse s, p and d functions (on H, x2c-TZVPall with a diffuse s). Each electronic state is the lowest found in ωB97X-D3(BJ), and the other methods start from it. Open shells are unrestricted, and so is a singlet where that was found to lower it. The main method is ωB97M-V, whose VV10 term is added after convergence, and B2GP-PLYP is a double hybrid. Each species has the spin that is lowest in ωB97M-V, unless all three other functionals put another lower. PBE0, and r²SCAN more so, tend to spread a hole or an extra electron too widely, which makes such ions too stable. An anion counts only if it holds its electron, in ωB97M-V and at its own structure, since the energy of one that doesn't depends on the basis.", "CCSD(T)": "On BHandHLYP's determinant of the same state, in x2c-QZVPPall with diffuse s to f functions (on H, x2c-TZVPPall with diffuse s and p). The empty orbitals are cut to the natural ones with fillings over about 10⁻⁴, and MP2 adds the rest. The valence is correlated, with the outer core of groups 1 to 12 and the filled d shell of groups 13 and 14. It isn't extrapolated to a complete basis.", "shared_terms": "Every method's value includes the same spin–orbit shift, from two-component X2C with Boettger's screening, in a split-valence basis, with 30% exact and 70% non-collinear Slater exchange, whose spin part is scaled where a transition metal's spin would otherwise change. In tests that scaling itself lowered a state by up to 0.14 eV (2% of an ionisation energy), and which states had it isn't recorded. The shift can also miss much of a degenerate level's lowering, which matters most in small radicals of heavy metals. Adiabatic values and thresholds are for 0 K, with the same unscaled zero-point energies. Vertical ones have none. An affinity is positive where the anion lies below the neutral.", "neutrals_whose_search_was_refined_in_PBE0-D3(BJ)_in_dft": ["LaH(NMe2)2", "La(NMe2)2", "NMe2"]}, "checks_against_measurements": ["On 24 measured vertical ionisation energies of transition metals' compounds (d⁰ and d¹⁰ halides and oxides, metallocenes and two carbonyls), ωB97M-V is off by a mean of 0.22 eV (2.3%), which passes the limit of 5% that was set beforehand, as do its trends. It had no case like this one, so this counts as unchecked.", "On 23 measured adiabatic ionisation energies of transition metals' compounds (small oxides, carbonyls, Cp compounds and three monofluorides), ωB97M-V is off by a mean of 0.22 eV (2.9%), which passes the limit of 5% that was set beforehand, as do its trends. It had no case like this one, so this counts as unchecked.", "On 36 measured adiabatic electron affinities of transition metals' compounds (mostly oxides and carbonyls, with only two halides), ωB97M-V is off by a mean of 0.20 eV (9.8%), which passes the limit of 12% that was set beforehand, as do its trends. It had no case like this one, so this counts as unchecked.", "On 14 measured vertical detachment energies (two thirds of them of metal halides' closed-shell anions), ωB97M-V is off by a mean of 0.13 eV (2.7%), but that is too few to judge. It gave no value for 1 more. Its mean signed error is -2.0%, and its largest is 0.22 eV. Its differences between related molecules are 17% off, and 5 of the 5 that are clearly not zero have the right sign. The other methods' mean errors are PBE0-D3(BJ) 11.1% on 14, r²SCAN-D4 15.0% on 14, B2GP-PLYP-D3(BJ) 5.4% on 14, CCSD(T) 1.2% on 14.", "On 16 measured thresholds of dissociative ionisation (of halomethanes, three hydrides and three carbonyls), ωB97M-V is off by a mean of 0.25 eV (2.1%), which passes the limit of 3% that was set beforehand, as do its trends. It had no case like this one, so this counts as unchecked.", "Vertical affinities and the other thresholds have no check of their own."], "check_of_the_search": "120 of these molecules, of up to 25 atoms, were drawn at random and calculated again from other starts, with twice the search. Of 63 main-group ones, 59 kept their ionisation energies and adiabatic affinity within 0.05 eV (about 0.5% of an ionisation energy), and in 1 a value changed by over 0.2 eV or only one search found the ion. Of 57 with a transition metal, 54 kept their ionisation energies and adiabatic affinity within 0.05 eV (about 0.5% of an ionisation energy), and in none a value changed by over 0.2 eV or only one search found the ion.", "check_in_a_second_code": "Psi4 1.11 repeated ωB97M-V's single points for 56 small molecules drawn at random, from its own first guess and with no search for the electronic state. Of 99 adiabatic ionisation energies and affinities, 88 agree within 0.02 eV (about 0.2% of an ionisation energy, or 1% of an affinity), and 9 differ by over 0.1 eV. In 8 of those Psi4's total energies are the higher, as they would be if it stopped in a higher state. The median difference is 0.3 meV. ", "ionisation": {"vertical_ionisation_energy": {"eV": {"ωB97M-V": 7.61, "PBE0-D3(BJ)": 7.16, "r²SCAN-D4": 6.91, "B2GP-PLYP-D3(BJ)": 7.58, "CCSD(T)": 7.63}, "agreement": "They agree on its sign, and span 0.72 eV (9% of ωB97M-V's).", "of_which_eV": {"spin–orbit": 0.0}}, "adiabatic_ionisation_energy": {"eV": {"ωB97M-V": 6.89, "PBE0-D3(BJ)": 6.71, "r²SCAN-D4": 6.56, "B2GP-PLYP-D3(BJ)": 6.87, "CCSD(T)": 6.93}, "agreement": "They agree on its sign, and span 0.37 eV (5% of ωB97M-V's).", "of_which_eV": {"zero-point": 0.01, "spin–orbit": -0.01}}, "the_ion's_relaxation_from_the_neutral's_structure_in_ωB97M-V_eV": -0.72, "the_orbital_that_is_emptied_in_ωB97M-V": {"percent_on": {"N 2p": 71, "H 1s": 18, "La 5d": 7}, "rms_radius_Å": 1.8, "without_that_electron_it_is_a": "doublet"}}, "attachment": {"vertical_electron_affinity": {"eV": {"ωB97M-V": 0.17, "PBE0-D3(BJ)": 0.36, "r²SCAN-D4": 0.41, "B2GP-PLYP-D3(BJ)": 0.28, "CCSD(T)": 0.32}, "agreement": "They agree on its sign, and span 0.24 eV (141% of ωB97M-V's).", "of_which_eV": {"spin–orbit": 0.0}}, "adiabatic_electron_affinity": {"eV": {"ωB97M-V": 0.29, "PBE0-D3(BJ)": 0.44, "r²SCAN-D4": 0.47, "B2GP-PLYP-D3(BJ)": 0.39, "CCSD(T)": 0.45}, "agreement": "They agree on its sign, and span 0.18 eV (62% of ωB97M-V's).", "of_which_eV": {"zero-point": 0.05, "spin–orbit": -0.02}}, "anion's_vertical_detachment_energy": {"eV": {"ωB97M-V": 0.43, "PBE0-D3(BJ)": 0.57, "r²SCAN-D4": 0.57, "B2GP-PLYP-D3(BJ)": 0.51, "CCSD(T)": 0.57}, "agreement": "They agree on its sign, and span 0.14 eV (33% of ωB97M-V's).", "of_which_eV": {"spin–orbit": 0.0}}, "the_ion's_relaxation_from_the_neutral's_structure_in_ωB97M-V_eV": -0.09, "the_extra_electron's_orbital_in_the_relaxed_anion_in_ωB97M-V": {"percent_on": {"La 6s": 39, "La 5d": 25, "beyond the free atoms' filled and partly filled shells": 32}, "rms_radius_Å": 3.2, "without_that_electron_it_is_a": "singlet"}}, "breaking": {"a_threshold_is": "The least energy that an electron has to bring, for two parts at rest in their lowest forms. An ion can appear later than that, since no barrier or rate of breaking is calculated, and attachment happens only at the molecule's resonances, which aren't calculated either. A negative threshold means that the step gives out energy. To break a bond into neutrals or an ion pair, an electron usually has to excite the molecule first, which can take several eV more than the energy given. Only the breaks that are listed were calculated, and another, such as one within a ligand or the loss of H2 or HX, may need less.", "breaks": [{"parts": [{"species": "La(NMe2)2", "name": "bis(dimethylamido)lanthanum", "spins": {"La(NMe2)2": "doublet", "La(NMe2)2⁺": "singlet", "La(NMe2)2⁻": "singlet"}, "in_ωB97M-V_eV": {"adiabatic ionisation energy": 4.54, "adiabatic electron affinity": 0.6}}, {"species": "H", "name": "hydrogen atom", "spins": {"H": "doublet", "H⁺": "singlet", "H⁻": "singlet"}, "in_ωB97M-V_eV": {"adiabatic ionisation energy": 13.45, "adiabatic electron affinity": 0.76}}], "thresholds": [{"bond dissociation energy at 0 K": "LaH(NMe2)2 → La(NMe2)2 + H", "eV": {"ωB97M-V": 3.01, "PBE0-D3(BJ)": 2.78, "r²SCAN-D4": 2.81, "B2GP-PLYP-D3(BJ)": 2.78, "CCSD(T)": 2.85}, "agreement": "They agree on its sign, and span 0.23 eV (8% of ωB97M-V's).", "of_which_eV": {"zero-point": -0.12, "spin–orbit": -0.01}}, {"dissociative ionisation": "e⁻ + LaH(NMe2)2 → La(NMe2)2⁺ + H + 2 e⁻", "eV": {"ωB97M-V": 7.55, "PBE0-D3(BJ)": 7.4, "r²SCAN-D4": 7.41, "B2GP-PLYP-D3(BJ)": 7.39, "CCSD(T)": 7.48}, "agreement": "They agree on its sign, and span 0.16 eV (2% of ωB97M-V's).", "of_which_eV": {"zero-point": -0.09, "spin–orbit": 0.0}, "dissociation_energy_of_LaH(NMe2)2⁺_into_these_in_ωB97M-V_eV": 0.66}, {"dissociative ionisation": "e⁻ + LaH(NMe2)2 → La(NMe2)2 + H⁺ + 2 e⁻", "eV": {"ωB97M-V": 16.46, "PBE0-D3(BJ)": 16.41, "r²SCAN-D4": 16.42, "B2GP-PLYP-D3(BJ)": 16.36, "CCSD(T)": 16.45}, "agreement": "They agree on its sign, and span 0.10 eV (1% of ωB97M-V's).", "of_which_eV": {"zero-point": -0.12, "spin–orbit": -0.01}, "dissociation_energy_of_LaH(NMe2)2⁺_into_these_in_ωB97M-V_eV": 9.58}, {"dissociative attachment": "e⁻ + LaH(NMe2)2 → La(NMe2)2⁻ + H", "eV": {"ωB97M-V": 2.41, "PBE0-D3(BJ)": 2.26, "r²SCAN-D4": 2.37, "B2GP-PLYP-D3(BJ)": 2.21, "CCSD(T)": 2.1}, "agreement": "They agree on its sign, and span 0.31 eV (13% of ωB97M-V's).", "of_which_eV": {"zero-point": -0.16, "spin–orbit": 0.01}, "dissociation_energy_of_LaH(NMe2)2⁻_into_these_in_ωB97M-V_eV": 2.7}, {"dissociative attachment": "e⁻ + LaH(NMe2)2 → La(NMe2)2 + H⁻", "eV": {"ωB97M-V": 2.25, "PBE0-D3(BJ)": 2.19, "r²SCAN-D4": 2.13, "B2GP-PLYP-D3(BJ)": 2.27, "CCSD(T)": 2.12}, "agreement": "They agree on its sign, and span 0.15 eV (7% of ωB97M-V's).", "of_which_eV": {"zero-point": -0.12, "spin–orbit": -0.01}, "dissociation_energy_of_LaH(NMe2)2⁻_into_these_in_ωB97M-V_eV": 2.54}, {"ion pair": "e⁻ + LaH(NMe2)2 → La(NMe2)2⁺ + H⁻ + e⁻", "eV": {"ωB97M-V": 6.79, "PBE0-D3(BJ)": 6.81, "r²SCAN-D4": 6.73, "B2GP-PLYP-D3(BJ)": 6.89, "CCSD(T)": 6.76}, "agreement": "They agree on its sign, and span 0.16 eV (2% of ωB97M-V's).", "of_which_eV": {"zero-point": -0.09, "spin–orbit": 0.0}}]}, {"parts": [{"species": "LaH(NMe2)", "name": "(dimethylamido)hydridolanthanum", "spins": {"LaH(NMe2)": "doublet"}, "notes": ["Its ions weren't calculated here."]}, {"species": "NMe2", "name": "dimethylaminyl radical", "spins": {"NMe2": "doublet", "NMe2⁺": "singlet", "NMe2⁻": "singlet"}, "in_ωB97M-V_eV": {"adiabatic ionisation energy, to NMe2⁺ (rearranged)": 5.76, "adiabatic electron affinity": 0.47}, "notes": ["NMe2⁺ has 1 stretched or broken C–H bond (1.97 Å) and 1 new N–H contact at a bonding distance (1.02 Å).", "In the search's def2-SVP, the lowest form with the neutral's bonds is a triplet 3.2 eV higher, which may not be a minimum."]}], "thresholds": [{"bond dissociation energy at 0 K": "LaH(NMe2)2 → LaH(NMe2) + NMe2", "eV": {"ωB97M-V": 3.62, "PBE0-D3(BJ)": 3.44, "r²SCAN-D4": 3.33, "B2GP-PLYP-D3(BJ)": 3.61, "CCSD(T)": 3.62}, "agreement": "They agree on its sign, and span 0.29 eV (8% of ωB97M-V's).", "of_which_eV": {"zero-point": -0.1, "spin–orbit": 0.01}}, {"dissociative ionisation": "e⁻ + LaH(NMe2)2 → LaH(NMe2) + NMe2⁺ (rearranged) + 2 e⁻", "eV": {"ωB97M-V": 9.38, "PBE0-D3(BJ)": 9.33, "r²SCAN-D4": 9.32, "B2GP-PLYP-D3(BJ)": 9.34, "CCSD(T)": 9.35}, "agreement": "They agree on its sign, and span 0.06 eV (1% of ωB97M-V's).", "of_which_eV": {"zero-point": 0.05, "spin–orbit": 0.01}, "dissociation_energy_of_LaH(NMe2)2⁺_into_these_in_ωB97M-V_eV": 2.49}, {"dissociative attachment": "e⁻ + LaH(NMe2)2 → LaH(NMe2) + NMe2⁻", "eV": {"ωB97M-V": 3.15, "PBE0-D3(BJ)": 3.05, "r²SCAN-D4": 2.93, "B2GP-PLYP-D3(BJ)": 3.14, "CCSD(T)": 3.1}, "agreement": "They agree on its sign, and span 0.22 eV (7% of ωB97M-V's).", "of_which_eV": {"zero-point": -0.17, "spin–orbit": 0.01}, "dissociation_energy_of_LaH(NMe2)2⁻_into_these_in_ωB97M-V_eV": 3.45}]}], "notes": ["Some or all of the channels that give an ion of LaH(NMe2) are missing here, and they may need much less than those given."]}, "structures": [{"species": "LaH(NMe2)2", "spin": "singlet", "in_ωB97X-D3(BJ)": {"parts": [{"part": "La", "count": 1, "Hirshfeld_charge_e": 0.83}, {"part": "H", "count": 1, "distances_Å": {"La–H": 2.191}, "Hirshfeld_charge_e": -0.31}, {"part": "NMe2", "count": 2, "distances_Å": {"La–N": 2.275}, "Hirshfeld_charge_e": -0.26}], "angles_degrees": {"H–La–N": [119], "N–La–N": [121]}, "zero_point_energy_eV": 4.521, "atoms_Å": "La 0.000 0.000 0.000; H 1.907 0.966 -0.481; C -3.189 0.027 -1.259; N -1.799 0.409 -1.332; C -1.503 1.252 -2.470; H -3.368 -0.608 -0.373; H -3.867 0.903 -1.177; H -3.518 -0.550 -2.148; H -0.427 1.531 -2.478; H -2.074 2.204 -2.463; H -1.710 0.756 -3.441; C 0.949 -0.939 2.856; N -0.246 -0.974 2.041; C -1.365 -1.598 2.707; H 1.777 -0.439 2.309; H 1.315 -1.950 3.131; H 0.811 -0.375 3.802; H -1.162 -2.655 2.980; H -2.254 -1.596 2.049; H -1.649 -1.074 3.643"}}, {"species": "LaH(NMe2)2⁺", "spin": "doublet", "⟨S²⟩_in_ωB97M-V": 0.76, "starts_relaxed": {"by the learned potential": 26, "by DFT": 3}, "in_ωB97X-D3(BJ)": {"parts": [{"part": "La", "count": 1, "Hirshfeld_charge_e": 1.0, "Hirshfeld_spin": -0.01}, {"part": "H", "count": 1, "distances_Å": {"La–H": 2.094}, "Hirshfeld_charge_e": -0.26, "Hirshfeld_spin": 0.0}, {"part": "NMe2", "count": 1, "distances_Å": {"La–N": 2.194}, "Hirshfeld_charge_e": -0.09, "Hirshfeld_spin": 0.08}, {"part": "NMe2", "count": 1, "distances_Å": {"La–N": 2.516}, "Hirshfeld_charge_e": 0.34, "Hirshfeld_spin": 0.93}], "angles_degrees": {"H–La–N": [103, 113], "N–La–N": [86]}, "zero_point_energy_eV": 4.534, "atoms_Å": "La 0.000 0.000 0.000; H 1.753 1.145 0.051; C -3.250 1.110 -0.262; N -1.807 1.223 -0.236; C -1.305 2.586 -0.293; H -3.551 0.051 -0.203; H -3.716 1.644 0.588; H -3.676 1.530 -1.191; H -0.188 2.599 -0.256; H -1.650 3.202 0.558; H -1.583 3.104 -1.228; C -0.129 1.070 2.964; N -0.659 -0.157 2.423; C -1.554 -0.871 3.290; H 0.542 1.573 2.241; H 0.455 0.871 3.881; H -0.948 1.762 3.232; H -1.073 -1.075 4.264; H -1.875 -1.817 2.833; H -2.445 -0.249 3.496"}}, {"species": "LaH(NMe2)2⁻", "spin": "doublet", "⟨S²⟩_in_ωB97M-V": 0.75, "starts_relaxed": {"by the learned potential": 26, "by DFT": 3}, "in_ωB97X-D3(BJ)": {"parts": [{"part": "La", "count": 1, "Hirshfeld_charge_e": 0.12, "Hirshfeld_spin": 0.92}, {"part": "H", "count": 1, "distances_Å": {"La–H": 2.24}, "Hirshfeld_charge_e": -0.32, "Hirshfeld_spin": 0.01}, {"part": "NMe2", "count": 2, "distances_Å": {"La–N": 2.323}, "Hirshfeld_charge_e": -0.4, "Hirshfeld_spin": 0.03}], "angles_degrees": {"H–La–N": [110, 111], "N–La–N": [109]}, "zero_point_energy_eV": 4.466, "atoms_Å": "La 0.000 0.000 0.000; H -0.529 2.071 0.669; C 1.860 1.309 -2.264; N 1.169 0.072 -2.006; C 1.328 -0.876 -3.073; H 1.710 2.020 -1.426; H 2.961 1.180 -2.381; H 1.501 1.830 -3.181; H 2.393 -1.151 -3.255; H 0.791 -1.814 -2.840; H 0.928 -0.507 -4.047; C -2.216 -2.458 -1.064; N -1.916 -1.279 -0.301; C -3.065 -0.772 0.404; H -1.312 -2.823 -1.586; H -2.586 -3.300 -0.434; H -2.994 -2.284 -1.844; H -2.800 0.142 0.976; H -3.484 -1.498 1.138; H -3.903 -0.482 -0.271"}}], "run_times": ["ωB97X-D3(BJ) relaxations of a neutral species, with its vibrations, and its single points in four functionals and with spin–orbit coupling, and its ions at that structure, its Hartree–Fock orbitals and its dipole in small fields, in PySCF, 2 runs (19 to 20 atoms): 1,061 to 1,331 s each on 8 vCPUs (AMD EPYC).", "CCSD(T) in a quadruple-zeta basis, in PySCF, 12 runs (19 to 20 atoms): 966 to 15,337 s each on 32 vCPUs (AMD EPYC, Intel Xeon).", "search over the ions' shapes, conformers and spins, with the learned potential OrbMol-v2, 3 runs (9 to 20 atoms): 78 to 118 s each on 4 vCPUs (AMD EPYC).", "ωB97X-D3(BJ) relaxations of a cation, with its vibrations, and its single points in four functionals and with spin–orbit coupling, in PySCF, 2 runs (19 to 20 atoms): 850 to 1,364 s each on 8 vCPUs (AMD EPYC, Intel Xeon).", "ωB97X-D3(BJ) relaxations of an anion, with its vibrations, and its single points in four functionals and with spin–orbit coupling, in PySCF, 2 runs (19 to 20 atoms): 1,625 to 2,425 s each on 8 vCPUs (AMD EPYC, Intel Xeon).", "ωB97X-D3(BJ) relaxations of a neutral species, with its vibrations, and its single points in four functionals and with spin–orbit coupling, and its ions at that structure, its Hartree–Fock orbitals and its dipole in small fields, in PySCF, 2 runs (1 to 9 atoms): 6 to 333 s each on 4 vCPUs (AMD EPYC).", "CCSD(T) in a quadruple-zeta basis, in PySCF, 6 runs (1 to 9 atoms): 4 to 250 s each on 4 vCPUs (AMD EPYC, Intel Xeon).", "ωB97X-D3(BJ) relaxations of a cation, with its vibrations, and its single points in four functionals and with spin–orbit coupling, in PySCF, 2 runs (1 to 9 atoms): 4 to 185 s each on 4 vCPUs (AMD EPYC, Intel Xeon).", "ωB97X-D3(BJ) relaxations of an anion, with its vibrations, and its single points in four functionals and with spin–orbit coupling, in PySCF, 2 runs (1 to 9 atoms): 4 to 236 s each on 4 vCPUs (AMD EPYC).", "search over shapes, conformers and spins, with the learned potential OrbMol-v2 (11 atoms): 32 s on 4 vCPUs (AMD EPYC).", "ωB97X-D3(BJ) relaxations of a neutral species, with its vibrations, and its single points in four functionals and with spin–orbit coupling, in PySCF (11 atoms): 740 s on 4 vCPUs (AMD EPYC).", "CCSD(T) in a quadruple-zeta basis, in PySCF (11 atoms): 899 s on 8 vCPUs (AMD EPYC)."]}